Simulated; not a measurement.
{"formula": "La2PdCu", "space_group": "P2_1/m", "property": "Bader charges", "method": {"name": "r²SCAN, with Bader's analysis of the density", "program": "our DFT code", "known_error": "In our tests on over 100 crystals, our DFT code's and VASP's mean charges of an element differed by 0.01 e in the median, and by about 0.3 e at most, in perchlorates, where our DFT code's match a calculation with all the electrons."}, "notes": ["A Bader charge is not an oxidation state: in a salt it's usually smaller, and in an alloy it also counts how the atoms share the space.", "Our own script averages the atoms' charges, and gives any maximum of the density on a bond between two like atoms of a non-metal or metalloid to those atoms.", "Electrons between the atoms, as in an electride, count as an atom's unless the density has a maximum there."], "structure": {"cell": {"a": 5.886, "b": 4.629, "c": 7.934, "beta": 109.44}, "sites": [["La", "2e", 0.2296, 0.25, 0.4325], ["La", "2e", 0.2298, 0.25, 0.934], ["Pd", "2e", 0.6534, 0.25, 0.7871], ["Cu", "2e", 0.6483, 0.25, 0.287]], "relaxed_in": "r²SCAN", "starting_structure": "a calculated one from the Alexandria database"}, "values": {"mean_charges_e": {"La": 1.28, "Pd": -1.51, "Cu": -1.05}, "mean_basin_volumes_Å3": {"La": 24.9, "Pd": 28.4, "Cu": 23.7}}, "ground_state": {"method": "r²SCAN", "program": "our DFT code", "energy_above_hull_meV_per_atom": 14, "magnetic_order": "none"}, "run_times": {"this_property": ["Our DFT code, r²SCAN single point with Bader charges (8 atoms, 486 k-points): 23 s on 16 vCPUs (AMD EPYC)."]}}